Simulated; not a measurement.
{"formula": "Hf3FeZn2", "space_group": "Cmmm", "property": "magnetic ground state among collinear orders", "method": {"name": "r²SCAN", "program": "dft", "known_error": "On metals of V to Ni other than oxides and halides in our tests, it told rightly whether a magnet has a net moment or is an antiferromagnet in 82 of 96, made strong magnets' net moments 14% too large on average, and gave moments to 13 of 22 that have no magnetic order. Its competing phases and elements may have used any of our builds. Put on one zero, their energies agreed within 0.13 meV per atom in nine of ten, but about one magnetic run in fifty ended in another state."}, "notes": ["The moments are spins alone, and a site's is that within a sphere whose radius is about 0.4 of its atom's shortest bond.", "A label such as Hf1 counts that element's sites, in the structure's order.", "The values with spin–orbit coupling rest on a further run, with no atom moved and the spins started along c. All the others leave it out.", "The polarisation is averaged over about 0.1 eV.", "Moments that are too large can reverse the polarisation's sign, as they do in iron.", "r²SCAN puts the magnetic metals Cr, Fe and Co too low in energy beside many of their compounds, so one that has been made can seem unstable, most of all where that element is among its competing phases.", "In our tests r²SCAN made most magnetic metals' net moments too large, a few by over half. A weak moment can be several times too large, and even a large one may not be real."], "caution": "Some of these results are doubtful; see the notes after them.", "structure": {"cell": {"a": 4.602, "b": 13.776, "c": 6.501}, "sites": [["Hf", "4k", 0, 0, 0.2439], ["Hf", "8n", 0, 0.3293, 0.2392], ["Fe", "4i", 0, 0.1625, 0], ["Zn", "2b", 0.5, 0, 0], ["Zn", "2c", 0.5, 0, 0.5], ["Zn", "4j", 0, 0.1642, 0.5]], "relaxed_in": "r²SCAN", "starting_structure": "a calculated one from the Alexandria database"}, "values": {"magnetic_order": "ferrimagnetic", "kind_of_order_is_decided_in_this_method": true, "net_moment_μB_per_formula_unit": 0.24, "magnetisation_T": 0.027, "site_moments_μB": {"Hf1": -0.21, "Hf2": -0.26, "Fe": 1.71}, "spin_polarisation_at_fermi_level_percent": 50, "with_spin_orbit": {"sizes_of_spin_moments_μB": {"Hf": 0.24, "Fe": 1.71}, "net_spin_moment_μB_per_formula_unit": 0.25}, "without_it_on_the_same_k_points": {"sizes_of_spin_moments_μB": {"Hf": 0.24, "Fe": 1.7}, "net_spin_moment_μB_per_formula_unit": 0.23}, "list_of_orders": [{"order": "parallel spins on Fe", "energy_meV_per_magnetic_atom": 0}, {"order": "spins opposed in none of the Fe–Fe pairs at 3.33 Å, none at 4.48 Å and half at 6.50 Å", "energy_meV_per_magnetic_atom": 10.1}, {"order": "spins opposed in none of the Fe–Fe pairs at 3.33 Å, none at 4.48 Å and all at 6.50 Å", "energy_meV_per_magnetic_atom": 26}, {"order": "spins opposed in none of the Fe–Fe pairs at 3.33 Å, all at 4.48 Å and none at 6.50 Å", "energy_meV_per_magnetic_atom": 46}, {"order": "spins opposed in all of the Fe–Fe pairs at 3.33 Å, none at 4.48 Å and none at 6.50 Å", "energy_meV_per_magnetic_atom": 129}]}, "ground_state": {"method": "r²SCAN", "program": "dft", "energy_above_hull_meV_per_atom": 31}, "notes_on_the_results": {"notes": ["By their coarse meshes of k-points, the list's energies can be several meV off.", "The sites' moments are largely cancelled by an opposed spin that is spread over the other atoms and between them.", "This is the lowest state found from 19 collinear starts. The list's distances and energies, per Fe, are from rougher runs with fewer k-points, on the structure relaxed from parallel spins. With the two compared states relaxed and with the full k-points, the best other state of short period whose large spins aren't parallel (spins opposed in none of the pairs at 3.33 Å, none at 4.48 Å and all at 6.50 Å) lies 25 meV per Fe higher. An order that turns over less often, as with two layers up and two down, or unevenly, as with one spin in four, lies closer to parallel spins, at +10.8 meV per Fe with the full k-points, but isn't counted as the best other state. The list leaves out further states, from +47 up."]}}